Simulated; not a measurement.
{"step": "SiH2Cl2* → SiHCl2* + H*", "face": "PtSi(011)", "about": "Part of a network of reactions for the thermal atomic layer deposition of PtSi on itself. The slab was cut from the crystal at rev-vdW-DF2's lattice (a = 5.657, b = 3.626, c = 5.967 Å), and is 8.2 Å thick, with its lowest 50% of atoms held and Si outermost. In rev-vdW-DF2 it had the lowest surface energy of 37 endings of 9 low-index faces that aren't polar, each in its smallest cell, at chemical potentials midway between those of the film's equilibria with its two neighbouring solids. In rev-vdW-DF2's tests of this slab with Cl, CO and an adatom, a finer k-mesh than the energies' moved an energy of adsorption by up to 0.02 eV (1.4%), and more held layers by 0.11 eV (9.7%), where the percentages are of those energies' mean size.", "method": "Plane-wave PAW DFT in our DFT code. rev-vdW-DF2 made the structures and vibrations, from starts that learned potentials proposed, and r²SCAN+rVV10, optB88-vdW and RPBE are single points on those structures. optB88-vdW is close kin to rev-vdW-DF2, so their agreement shows little, and RPBE has no dispersion, so it binds large fragments too weakly. A star marks what is adsorbed. Each fragment is alone in its cell on a clean face, where a film that grows is crowded and rough. Energies are electronic, with no zero-point energy unless they say so. The slab is Pt48Si48, with its lowest 48 atoms held, in a cell of 1.58 nm² by 27.5 Å, with a dipole correction. Its k-mesh is 2×2 shifted for structures and 2×2 shifted for energies, which are extrapolated from a Gaussian smearing of 0.2 eV. Each energy had a search for lower electronic states. rev-vdW-DF2's also tested for a magnet, and the other methods have spin only where it found one. Wavenumbers are with the slab held still, so by the reduced mass the stretch of a bond to one of its atoms is too low, by up to about half where that atom is much the lighter. Reactants and products are each at their lowest found, and apart, from runs that aren't among those timed here. For a metal complex that any cycle doses, a whole silane, H2, O2, O3 and N2O, that is only among the forms in which it lands from the gas. Free molecules and solids were relaxed in rev-vdW-DF2 too, in cells and meshes of their own, and each method has one cutoff for them and the slab. Atoms count as bonded within 1.22 times the sum of their covalent radii plus 0.1 Å, and hollows of different stacking aren't told apart.", "search": "The learned potential PET-MAD began 18 scans and 40 guesses with the bonds half made, and refined the lowest, which it also tried at 24 other places. Another learned potential climbed from 32 copies of the lowest tops. DFT tried 4 of the lowest paths, and a lower one may exist. Moves between sites and conformers are taken to be faster than the step. One calculator jumped between all these structures, which is the likely cause of any warning on its trajectory's energy.", "known_errors": ["Against 15 barriers of small molecules on Ru, Rh, Ir and NiAl, derived from measurements (three are those of functionals that match molecular beams, one of them RPBE), the mean absolute error was 0.41 eV (46% of the mean size) in rev-vdW-DF2, 0.50 (55%) in r²SCAN+rVV10, 0.35 (39%) in optB88-vdW and 0.16 (18%) in RPBE. On average rev-vdW-DF2 put the 7 from the gas 0.56 eV (77%) too low, the 5 splittings on the surface 0.29 eV (31%) too low and the 3 recombinations 0.28 eV (22%) too high. In rev-vdW-DF2, 29 differences between them of over 0.2 eV (0.87 on average) were 58% off, and 86% had the right sign. So rev-vdW-DF2 missed our pass mark (0.2 eV and 25%, with differences under 50% off and 85% right in sign). RPBE met it. Trends between faces are barely tested. No measured case had a halogen, a precursor or a large ligand, or was on Mo or a silicide.", "A random 162 steps were searched again on PET-MAD alone, about three times as hard and from another seed. In rev-vdW-DF2 its top was over 0.1 eV lower (about 14% of a typical barrier) in 24, and that much higher in 11. Only 10 of the lower ones were converged saddles that lead to the products, and those were at most 0.5 eV lower.", "As a test of the program alone, VASP made r²SCAN+rVV10 single points on the same structures for 1099 steps of smaller fragments without spin. Its barriers differed from our DFT code's by a mean 0.004 eV (0.6% of their mean size), and by at most 0.03."], "outcome": "The top is a saddle that was converged on DFT's forces, with a negative curvature along its mode. DFT relaxations from its two sides gave the structures before and after it. Those could stop at 0.05 eV/Å, so either may be a shelf and no true minimum.", "top_above_the_reactants_eV": {"rev-vdW-DF2": 0.33, "r²SCAN+rVV10": 0.31, "optB88-vdW": 0.4, "RPBE": 0.34, "range": "0.09 eV, 26% of their mean size (0.09 eV without RPBE)"}, "top_above_the_free_molecule_eV": {"rev-vdW-DF2": -0.03, "r²SCAN+rVV10": -0.1, "optB88-vdW": -0.06, "RPBE": 0.56, "range": "0.66 eV, 352% of their mean size (0.07 eV without RPBE)", "signs": "differ, but only by RPBE's"}, "reaction_energy_eV": {"rev-vdW-DF2": -1.32, "r²SCAN+rVV10": -1.6, "optB88-vdW": -1.26, "RPBE": -1.31, "range": "0.34 eV, 25% of their mean size (0.34 eV without RPBE)", "signs": "agree"}, "rates": {"about": "By transition-state theory, at kT/h over the highest in free energy of the top and the two sides, with no tunnelling, diffusion or count of equivalent paths. Where two fragments meet, a constant is per site, and is to be multiplied by both coverages. The adsorbate's atoms vibrate harmonically on a rigid slab, with imaginary modes and those under 50 cm⁻¹ raised to that, which understates the entropy of what is loosely bound.", "°C": [200, 300, 400], "forward": {"rev-vdW-DF2_zero_point_change_to_the_top_eV": -0.07, "rev-vdW-DF2_prefactor_over_the_top_at_300_°C_per_s": "8.7e+11", "log10_rate_constant_per_s": {"rev-vdW-DF2": [9.2, 9.7, 10.1], "r²SCAN+rVV10": [9.5, 9.9, 10.2], "optB88-vdW": [8.5, 9.1, 9.5], "RPBE": [9.1, 9.6, 10.0], "range": [1.0, 0.8, 0.7], "range_without_RPBE": [1.0, 0.8, 0.7]}}, "backward": {"rev-vdW-DF2_zero_point_change_to_the_top_eV": -0.06, "rev-vdW-DF2_prefactor_over_the_top_at_300_°C_per_s": "8.1e+12", "log10_rate_constant_per_s": {"rev-vdW-DF2": [-4.0, -1.1, 1.0], "r²SCAN+rVV10": [-6.8, -3.3, -0.9], "optB88-vdW": [-4.1, -1.1, 1.0], "RPBE": [-4.0, -1.1, 1.0], "range": [2.8, 2.2, 1.9], "range_without_RPBE": [2.8, 2.2, 1.9]}}, "from_the_gas": {"about": "Of an ideal gas that is trapped at every collision, and then either leaves or takes this step, on 15 sites a nm².", "collisions_per_site_and_s_at_10_Pa": [8000.0, 7300.0, 6700.0], "log10_chance_per_collision": {"rev-vdW-DF2": [-3.2, -3.1, -3.1], "r²SCAN+rVV10": [-2.5, -2.6, -2.6], "optB88-vdW": [-2.8, -2.9, -2.9], "RPBE": [-9.5, -8.3, -7.5], "range": [7.0, 5.7, 4.9], "range_without_RPBE": [0.7, 0.5, 0.5]}}}, "in_rev-vdW-DF2": {"apart": {"SiH2Cl2*": "no bond to the slab", "SiHCl2*": "Si to 1 Si", "H*": "H to 1 Si"}, "along_the_path": {"before": {"eV_against_the_top_on_the_structures_mesh": -0.27, "parting_Si2–H3_Å": 1.49, "bonded": "no bond to the slab"}, "top": {"eV_against_the_top_on_the_structures_mesh": 0.0, "parting_Si2–H3_Å": 1.62, "bonded": "Si to 1 Si"}, "after": {"eV_against_the_top_on_the_structures_mesh": -1.64, "parting_Si2–H3_Å": 3.94, "bonded": "Si to 1 Si; H to 1 Si"}}, "at_the_top": {"bonds_to_the_slab_Å": {"Si2–Si(s)": [2.76]}, "own_bonds_Å": {"Cl1–Si2": 2.09, "Si2–H3": 1.62, "Si2–H4": 1.49, "Si2–Cl5": 2.09}, "bader_charge_e": -0.22, "bader_charges_e": {"Cl1": -0.75, "Si2": 2.4, "H3": -0.52, "H4": -0.62, "Cl5": -0.74}, "work_function_eV": {"clean": 5.07, "with_it": 5.3}, "largest_move_of_a_slab_atom_Å": 0.14, "wavenumbers_cm-1": "189i 18 36 43 86 96 169 427 508 597 637 799 827 1278 2129", "structure_Å": "Cl1 0.00 0.00 2.49; Si2 -1.47 1.48 2.56; H3 -1.38 2.75 1.55; H4 -1.05 2.24 3.78; Cl5 -3.35 0.78 3.15; Si(s) -2.22 0.74 0.02"}}, "notes": ["SiH2Cl2* is taken as it lands from the gas, with no full bond from its Si to the slab. A form with one may be much lower, and may be the one in which it lands on another face.", "In RPBE the reactant lies above the free molecule at this structure, so that method's rates here mean little."], "run_times": ["a search for a fragment's poses with the learned potential PET-MAD (101 atoms): 426 s on 16 vCPUs (Intel Xeon).", "a search for a step's saddles with the learned potential PET-MAD (101 atoms): 1,061 s on 16 vCPUs (AMD EPYC).", "rev-vdW-DF2 search for a saddle and its ends in our DFT code, with the learned potential PET-MAD choosing the steps, 2 runs (101 atoms): 616 to 923 s each on 16 vCPUs (AMD EPYC).", "rev-vdW-DF2 relaxation of a slab in our DFT code (96 atoms): 43 s on 16 vCPUs (AMD EPYC).", "rev-vdW-DF2 single point on a slab in our DFT code, with a search for lower electronic states, 3 runs (96 to 101 atoms): 36 to 480 s each on 16 vCPUs (AMD EPYC, Intel Xeon).", "r²SCAN+rVV10 single point on a slab in our DFT code, with a search for lower electronic states, 2 runs (96 to 101 atoms): 133 to 139 s each on 16 vCPUs (AMD EPYC).", "optB88-vdW single point on a slab in our DFT code, with a search for lower electronic states, 2 runs (96 to 101 atoms): 39 to 48 s each on 16 vCPUs (AMD EPYC).", "RPBE single point on a slab in our DFT code, with a search for lower electronic states, 2 runs (96 to 101 atoms): 25 to 36 s each on 16 vCPUs (AMD EPYC).", "searches for saddles and their ends with a learned potential, and not DFT (101 atoms): 6 s on one shared H100.", "rev-vdW-DF2 force constants of an adsorbate by finite differences in our DFT code (101 atoms): 571 s on 16 vCPUs (AMD EPYC)."]}